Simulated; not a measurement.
{"material": "A free film of polar orthorhombic (Pca2₁) HfO2 with (100) faces, 6 layers of cations thick, in a 1×2 cell, at its crystal's own lattice, bare, doped with 1 × (2 Sm for Hf and 1 O vacancy) in the cell", "series": ["A free film of polar orthorhombic (Pca2₁) HfO2 with (100) faces, 6 layers of cations thick, in a 1×2 cell, at its crystal's own lattice, bare, doped with 1 × (a dopant's neutral group) in the cell. What changes is the dopant.", "A free film of HfO2, 6 layers of cations thick, with 4 in each, at its crystal's own lattice, doped with 1 × (2 Sm for Hf and 1 O vacancy) in the cell. What changes is the phase and its face.", "A free film of a compound in the phase polar orthorhombic (Pca2₁) with (100) faces, 6 layers of cations thick, in a 1×2 cell, at its crystal's own lattice, bare, doped with 1 × (2 Sm for the host's cation and 1 O vacancy) in the cell. What changes is the compound."], "method": "Plane-wave PAW DFT in VASP 6.6.1, with static nuclei and a 600 eV cutoff, on a neutral periodic film of Hf22Sm2O47 with 14 Å of vacuum and a dipole correction. It was cut from the crystal's r²SCAN+rVV10 structure (indexed on a cell of 5.225, 5.015 and 5.038 Å at 90.0°, 90.0° and 90.0°), with a face of 5.015 × 10.076 Å at 90.0°. The 4f shell of Sm is held in the core. Energies are on a 2×1 k-mesh that is shifted off Γ. Levels are on a 2×1 one with Γ, which can miss a band's edge, and so are HSE06's energies, as differences from r²SCAN+rVV10's. One-shot HSE06 is HSE06's energy and levels on r²SCAN+rVV10's orbitals, without self-consistency. There is no vibrational energy, substrate or electrode. The cell has 24 cation sites, 4 in each layer, so the dopants aren't dilute. At each depth the learned potential PET-MAD, with an electrostatic term of ours, searched their sites and surroundings, from the undoped film's r²SCAN+rVV10 structure. The dopants stay in the named layers of cations, or for an anion beside them, and anything that only balances their charge may lie about a layer further. The middle is only 2 layers under a face's, so it isn't the bulk. It is both central layers, which dopants may share, so the sign of the vacuum's step there can depend on which the search took. r²SCAN+rVV10 relaxed the lowest few, with every atom free and steps from PET-MAD, and the other functionals' values are single points on the lowest that keeps the phase, or failing that the lowest. For the solution energy the undoped film takes up 2 cations of bixbyite Sm2O3 and gives off 2 cations of monoclinic HfO2. By our own mark, a doped film keeps its phase if the bonds of the half of its cations that lie furthest from the dopants are, as vectors, within 0.16 Å of the undoped film's on average.", "known_errors": ["r²SCAN+rVV10's segregation energies, against 4 estimated from annealed surfaces (Y in ZrO2 and Al2O3, Ca in MgO and Mg in Al2O3): 143% off on average (our mark is 50%), and 3 are too large in size; 4 of 4 have the right sign. This missed our marks. Their trends across dopants, and the solution energies, are unchecked.", "The crystals' ionisation energies in HSE06, one-shot or self-consistent, against 9 from photoemission on oxides and GaN: 7% off on average (our mark is 10%), and 3 are too large in size; the changes between them are 71% off (mark 50%), and 24 of 27 go the right way. This missed our marks.", "A search with twice the effort, from another seed, found a lower form, by over 0.05 eV a cell, in 3 of 35 of the dopants' depths that keep their phase. The largest gain was 1.05 eV a cell, or 70% of their mean solution energy.", "In PBEsol, Quantum ESPRESSO's energies for each area differ from VASP's by 1.1% on average, in 82 of our bare films.", "On average over the 348 of our bare HfO2 films that had both, one-shot HSE06 differs from self-consistent HSE06 by 0.3% in the energy for each area, +0.05 eV (+0.6%) in the ionisation energy and +0.13 eV (+2.5%) in the gap.", "Another code, our DFT code, with its own PAW files, puts the polar, antipolar and tetragonal crystals' r²SCAN+rVV10 energies over the monoclinic's within 2.1 meV per cation of VASP's, and within 3.5%.", "A dopant's own empty level may be further off. One-shot gaps are wider than self-consistent ones by 10% in TiO2, 32% in CeO2, and within 5% of them in our other compounds that had both.", "A doped film often has several nearly tied forms, and which is lowest can change the vacuum's step by 1 eV, or as much as its whole size."], "doubts": ["Some of these results are doubtful; see the notes after them."], "thickness_at_the_crystal's_density_nm": 1.57, "segregation_energy_eV_per_Sm": {"about": "The film's energy with the dopants there, over that with them in its middle.", "in the top layer": {"r²SCAN+rVV10": -0.937, "r²SCAN": -0.83, "PBEsol": -0.821, "LDA": -1.005, "one-shot HSE06": -0.728, "methods_agree_on_the_sign": "yes"}, "in the second layer": {"r²SCAN+rVV10": -0.809, "r²SCAN": -0.778, "PBEsol": -0.84, "LDA": -0.936, "one-shot HSE06": -0.784, "methods_agree_on_the_sign": "yes"}}, "about_the_edges": "Against the vacuum beside each face. The film's own edges are its last filled and first empty levels, wherever in the film they lie.", "the_undoped_film's_own_edges_eV": {"r²SCAN+rVV10": {"top": {"ionisation_energy": 7.66, "electron_affinity": 3.38}, "bottom": {"ionisation_energy": 7.66, "electron_affinity": 3.38}, "gap": 4.29}, "one-shot HSE06": {"top": {"ionisation_energy": 8.44, "electron_affinity": 2.91}, "bottom": {"ionisation_energy": 8.43, "electron_affinity": 2.9}, "gap": 5.53}}, "about_the_sites": "Coordinations are Hoppe's effective ones, with their weighted bond lengths, and charges are Bader's. A vacancy's place is the undoped film's O site that is left over when the others are paired with the doped film's anions. Those often move so that two or more sites share the vacancy, and another of them, a few Å away, could then as well have been given.", "with_the_dopants": {"in the top layer": {"search": "PET-MAD relaxed 808 starts, of which 79 left the phase, and r²SCAN+rVV10 relaxed 4. Of PET-MAD's starts, 12 came from the forms that like dopants or hosts take. The others ended -0.38 (out of the phase), +0.01 and +0.05 eV from this one.", "r²SCAN+rVV10_change_in_the_bonds_far_from_them_A": 0.02, "that_change_in_each_layer_from_the_top_A": [0.85, 0.35, 0.14, 0.03, 0.02, 0.01], "solution_energy_eV_per_Sm": {"r²SCAN+rVV10": -0.112, "r²SCAN": -0.024, "PBEsol": -0.075, "LDA": -0.263, "one-shot HSE06": 0.016, "methods_agree_on_the_sign": "too close to tell"}, "change_from_the_undoped_film_in_the_top's_vacuum_over_the_bottom's_eV": {"r²SCAN+rVV10": -1.45, "r²SCAN": -1.46, "PBEsol": -1.39, "LDA": -1.38}, "the_film's_own_edges_eV": {"r²SCAN+rVV10": {"top": {"ionisation_energy": 6.23, "electron_affinity": 2.15}, "bottom": {"ionisation_energy": 7.67, "electron_affinity": 3.59}, "gap": 4.08}, "one-shot HSE06": {"top": {"ionisation_energy": 7.0, "electron_affinity": 1.91}, "bottom": {"ionisation_energy": 8.45, "electron_affinity": 3.36}, "gap": 5.09}}, "r²SCAN+rVV10_sites": [{"what": "Sm", "depth_under_the_top_layer_A": -0.32, "coordination": 4.6, "bond_A": 2.295, "bader_charge_e": 2.13}, {"what": "Sm", "depth_under_the_top_layer_A": -0.28, "distances_to_those_before_A": [4.43], "coordination": 5.1, "bond_A": 2.303, "bader_charge_e": 2.14}, {"what": "O vacancy", "depth_under_the_top_layer_A": -1.04, "distances_to_those_before_A": [2.45, 4.06]}]}, "in the second layer": {"search": "PET-MAD relaxed 809 starts, of which 86 left the phase, and r²SCAN+rVV10 relaxed 4. Of PET-MAD's starts, 13 came from the forms that like dopants or hosts take. The others ended +1.17, +1.28 and +1.70 eV from this one.", "r²SCAN+rVV10_change_in_the_bonds_far_from_them_A": 0.02, "that_change_in_each_layer_from_the_top_A": [0.98, 0.54, 0.11, 0.04, 0.01, 0.01], "solution_energy_eV_per_Sm": {"r²SCAN+rVV10": 0.016, "r²SCAN": 0.028, "PBEsol": -0.094, "LDA": -0.194, "one-shot HSE06": -0.04, "methods_agree_on_the_sign": "too close to tell"}, "change_from_the_undoped_film_in_the_top's_vacuum_over_the_bottom's_eV": {"r²SCAN+rVV10": -0.08, "r²SCAN": -0.08, "PBEsol": -0.08, "LDA": -0.08}, "the_film's_own_edges_eV": {"r²SCAN+rVV10": {"top": {"ionisation_energy": 7.59, "electron_affinity": 3.29}, "bottom": {"ionisation_energy": 7.67, "electron_affinity": 3.37}, "gap": 4.3}, "one-shot HSE06": {"top": {"ionisation_energy": 8.37, "electron_affinity": 2.82}, "bottom": {"ionisation_energy": 8.45, "electron_affinity": 2.9}, "gap": 5.55}}, "r²SCAN+rVV10_sites": [{"what": "Sm", "depth_under_the_top_layer_A": 2.42, "coordination": 6.7, "bond_A": 2.34, "bader_charge_e": 2.18}, {"what": "Sm", "depth_under_the_top_layer_A": 2.57, "distances_to_those_before_A": [4.7], "coordination": 5.6, "bond_A": 2.319, "bader_charge_e": 2.13}, {"what": "O vacancy", "depth_under_the_top_layer_A": 1.14, "distances_to_those_before_A": [4.18, 2.34]}]}, "in the middle": {"search": "PET-MAD relaxed 842 starts, of which 369 left the phase, and r²SCAN+rVV10 relaxed 6. Of PET-MAD's starts, 15 came from the forms that like dopants or hosts take. The others ended -0.49 (out of the phase), +0.00, +0.04 (out of the phase), +0.05 and +0.06 eV from this one.", "r²SCAN+rVV10_change_in_the_bonds_far_from_them_A": 0.14, "that_change_in_each_layer_from_the_top_A": [0.02, 0.05, 0.1, 0.38, 0.43, 0.36], "solution_energy_eV_per_Sm": {"r²SCAN+rVV10": 0.825, "r²SCAN": 0.806, "PBEsol": 0.746, "LDA": 0.742, "one-shot HSE06": 0.744, "methods_agree_on_the_sign": "yes"}, "change_from_the_undoped_film_in_the_top's_vacuum_over_the_bottom's_eV": {"r²SCAN+rVV10": 0.71, "r²SCAN": 0.71, "PBEsol": 0.64, "LDA": 0.64}, "the_film's_own_edges_eV": {"r²SCAN+rVV10": {"top": {"ionisation_energy": 7.67, "electron_affinity": 4.31}, "bottom": {"ionisation_energy": 6.96, "electron_affinity": 3.6}, "gap": 3.36}, "one-shot HSE06": {"top": {"ionisation_energy": 8.44, "electron_affinity": 4.02}, "bottom": {"ionisation_energy": 7.74, "electron_affinity": 3.32}, "gap": 4.42}}, "r²SCAN+rVV10_sites": [{"what": "Sm", "depth_under_the_top_layer_A": 8.1, "coordination": 5.8, "bond_A": 2.298, "bader_charge_e": 2.12}, {"what": "Sm", "depth_under_the_top_layer_A": 7.88, "distances_to_those_before_A": [3.55], "coordination": 5.8, "bond_A": 2.295, "bader_charge_e": 2.09}, {"what": "O vacancy", "depth_under_the_top_layer_A": 9.15, "distances_to_those_before_A": [2.17, 2.09]}]}}, "r²SCAN+rVV10_structure_with_the_dopants_in_the_top_layer": {"cell_A": [[5.015, 0.0, 0.0], [0.0, 10.076, 0.0], [0.0, 0.0, 29.4]], "fractional_positions": {"O": "0.9698 0.7733 0.7617; 0.3588 0.4043 0.7511; 0.7930 0.2145 0.7502; 0.8811 0.5415 0.7039; 0.1538 0.9889 0.6990; 0.5192 0.7605 0.6871; 0.4695 0.2500 0.6704; 0.4436 0.5036 0.6675; 0.6300 0.0013 0.6664; 0.9727 0.2890 0.6653; 0.0202 0.7653 0.6619; 0.0995 0.0563 0.6103; 0.0358 0.5418 0.6070; 0.5455 0.7575 0.5961; 0.5199 0.2587 0.5849; 0.5478 0.0069 0.5813; 0.5174 0.5058 0.5808; 0.0705 0.8099 0.5716; 0.0217 0.2851 0.5713; 0.9395 0.5532 0.5184; 0.9320 0.0496 0.5183; 0.4664 0.7495 0.5044; 0.4514 0.2508 0.5005; 0.4645 0.9994 0.4933; 0.4697 0.4997 0.4908; 0.9400 0.7995 0.4800; 0.9324 0.3010 0.4785; 0.0613 0.0492 0.4289; 0.0569 0.5484 0.4281; 0.5320 0.7503 0.4149; 0.5355 0.2498 0.4132; 0.5300 0.9990 0.4025; 0.5255 0.4991 0.4007; 0.0568 0.7968 0.3902; 0.0581 0.2957 0.3888; 0.9474 0.0397 0.3378; 0.9494 0.5388 0.3372; 0.4746 0.7477 0.3271; 0.4710 0.2478 0.3262; 0.4772 0.9963 0.3085; 0.4800 0.4957 0.3070; 0.9560 0.7812 0.3009; 0.9523 0.2819 0.2996; 0.0026 0.0103 0.2453; 0.0044 0.5115 0.2447; 0.4939 0.7451 0.2390; 0.4909 0.2425 0.2383", "Sm": "0.2121 0.1837 0.7325; 0.2516 0.6224 0.7312", "Hf": "0.6838 0.3721 0.7131; 0.8393 0.8715 0.7101; 0.7271 0.6257 0.6401; 0.3138 0.8969 0.6360; 0.7572 0.1493 0.6275; 0.2602 0.3756 0.6234; 0.2508 0.6374 0.5513; 0.2655 0.1212 0.5467; 0.7392 0.8730 0.5391; 0.7221 0.3806 0.5348; 0.7349 0.6269 0.4590; 0.7319 0.1254 0.4587; 0.2649 0.8745 0.4485; 0.2640 0.3743 0.4468; 0.2564 0.6263 0.3688; 0.2602 0.1252 0.3688; 0.7356 0.8739 0.3586; 0.7341 0.3733 0.3577; 0.7412 0.6276 0.2764; 0.7382 0.1275 0.2764; 0.2558 0.8710 0.2707; 0.2556 0.3705 0.2699"}}, "notes_on_the_results": {"doubts": ["The film with the dopants in the top layer is only metastable. Another, in which the bonds far from them change by 0.49 Å, lies 0.38 eV a cell lower in r²SCAN+rVV10. No barrier towards the lower film was calculated, so this one may only rest on a shoulder on the way there.", "PET-MAD hasn't shown that the film with the dopants in the second layer returns to its phase with the host's own atoms put back, so its values may include a lasting rearrangement of the host.", "The film with the dopants in the middle is only metastable. Another, in which the bonds far from them change by 0.34 Å, lies 0.49 eV a cell lower in r²SCAN+rVV10. No barrier towards the lower film was calculated, so this one may only rest on a shoulder on the way there.", "With the dopants in the middle, the bonds of a face's layer change by 0.36 Å, though the film passes our mark, so the values that count from it include that rearrangement.", "The undoped film may have such a lower form too, whether or not its own record has found one, so this doesn't show that the dopants cause it."]}, "run_times": ["a crystal's r²SCAN+rVV10 relaxation in VASP, with steps from PET-MAD (12 atoms): 430 s on 8 vCPUs (AMD EPYC).", "a search of the faces with the learned potential PET-MAD, 4 runs (36 to 72 atoms): 100 to 260 s each on 16 vCPUs (AMD EPYC, Intel Xeon).", "a film's r²SCAN+rVV10 relaxation in VASP, with steps from PET-MAD, 27 runs (36 to 72 atoms): 627 to 2,400 s each on 16 vCPUs (AMD EPYC, Intel Xeon).", "a search of the dopants' sites with the learned potential PET-MAD, 12 runs (71 atoms): 232 to 807 s each on 32 vCPUs (AMD EPYC, Intel Xeon).", "a search of the dopants' sites with the learned potential PET-MAD, 8 runs (71 atoms): 19 to 139 s each on 8 vCPUs (AMD EPYC, Intel Xeon).", "a film's single points in VASP, in r²SCAN+rVV10, r²SCAN, PBEsol and the LDA, with Bader's charges by critic2, 4 runs (71 to 72 atoms): 1,443 to 2,025 s each on 16 vCPUs (AMD EPYC).", "a film's one-shot HSE06 single point in VASP, after one in r²SCAN+rVV10, 4 runs (71 to 72 atoms): 861 to 1,007 s each on 16 vCPUs (AMD EPYC).", "a crystal's single points in VASP, in r²SCAN+rVV10, r²SCAN, PBEsol and the LDA, with Bader's charges by critic2 (24 atoms): 468 s on 8 vCPUs (AMD EPYC).", "a crystal's one-shot HSE06 single point in VASP, after one in r²SCAN+rVV10, 2 runs (12 to 24 atoms): 135 to 284 s each on 8 vCPUs (AMD EPYC).", "a crystal's r²SCAN+rVV10 relaxation in VASP, with steps from PET-MAD (40 atoms): 1,708 s on 32 vCPUs (AMD EPYC).", "a crystal's single points in VASP, in r²SCAN+rVV10, r²SCAN, PBEsol and the LDA, with Bader's charges by critic2 (40 atoms): 703 s on 32 vCPUs (Intel Xeon).", "a crystal's one-shot HSE06 single point in VASP, after one in r²SCAN+rVV10 (40 atoms): 706 s on 16 vCPUs (Intel Xeon).", "a crystal's r²SCAN+rVV10 relaxation in VASP, with steps from PET-MAD (12 atoms): 473 s on 16 vCPUs (AMD EPYC).", "a crystal's single points in VASP, in r²SCAN+rVV10, r²SCAN, PBEsol and the LDA, with Bader's charges by critic2 (12 atoms): 176 s on 16 vCPUs (AMD EPYC)."]}